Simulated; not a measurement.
{"formula": "NaZnSbSe3", "space_group": "P2_1/m", "property": "relaxed structure and formation energy", "method": {"name": "r²SCAN+rVV10", "program": "dft"}, "notes": ["A learned potential took the relaxation's first steps, and DFT finished it. No distortion of lower symmetry was looked for, except any that an order of spins or orbitals brings, so the crystal may be unstable against one.", "The values with spin–orbit coupling rest on a further run, with no atom moved. All the others leave it out.", "The hull is built from a list of measured and predicted phases of these elements, in the same method. Most of those were relaxed by a learned potential and then loosely by DFT, which in a few left the potential's cell as it was.", "A label such as Se1 counts that element's sites, in the structure's order.", "The formation energy is relative to bcc Na, hcp Zn, rhombohedral Sb and trigonal Se.", "Our list of phases has no other structure of this formula, so none was compared.", "The gap in r²SCAN+rVV10 is typically 20 to 30% too narrow, by our tests."], "structure": {"cell": {"a": 8.651, "b": 4.006, "c": 9.23, "beta": 96.8}, "sites": [["Na", "2e", 0.1613, 0.25, 0.214], ["Zn", "2e", 0.0908, 0.25, 0.5943], ["Sb", "2e", 0.6492, 0.25, 0.147], ["Se", "2e", 0.1236, 0.25, 0.8632], ["Se", "2e", 0.6034, 0.25, 0.8644], ["Se", "2e", 0.8009, 0.25, 0.5145]], "relaxed_in": "r²SCAN+rVV10", "before_relaxation": {"source": "a calculated one from the Alexandria database", "space_group": "P2_1/m", "cell": {"a": 8.948, "b": 4.064, "c": 9.325, "beta": 98.43}, "sites": [["Na", "2e", 0.1729, 0.25, 0.2169], ["Zn", "2e", 0.0891, 0.25, 0.5964], ["Sb", "2e", 0.6523, 0.25, 0.1428], ["Se", "2e", 0.1271, 0.25, 0.8665], ["Se", "2e", 0.5933, 0.25, 0.8584], ["Se", "2e", 0.8042, 0.25, 0.5108]]}}, "values": {"formation_energy_eV_per_atom": -0.701, "energy_above_hull_meV_per_atom": 76, "cohesive_energy_eV_per_atom": 2.99, "band_gap_eV": 1.64, "gap_is_direct": false, "least_direct_gap_eV": 1.83, "density_g_per_cm3": 4.67, "volume_Å3_per_atom": 26.47, "magnetic_order": "none", "formation_energy_with_spin_orbit_eV_per_atom": -0.696, "band_gap_with_spin_orbit_eV": 1.56, "least_direct_gap_with_spin_orbit_eV": 1.71, "dimensions_of_bonding": 3, "is_polar": false, "nearest_neighbours_Å": {"Zn–Se": 2.46, "Sb–Se": 2.59, "Na–Se": 3.0}, "neighbours": {"Na": "7 Se (2 at 3.00, 4 at 3.19 and 1 at 3.22 Å)", "Zn": "4 Se (1 at 2.46, 2 at 2.47 and 1 at 2.53 Å) and 2 Zn at 2.98 Å [ZnSe₄ tetrahedron, angles 107 to 114°]", "Sb": "6 Se (5 at 2.59 to 2.96 and 1 at 3.49 Å)", "Se1": "1 Zn at 2.46 Å, 2 Sb at 2.82 Å and 3 Na (2 at 3.19 and 1 at 3.22 Å)", "Se2": "3 Sb (1 at 2.59 and 2 at 2.96 Å) and 2 Na at 3.00 Å", "Se3": "3 Zn (2 at 2.47 and 1 at 2.53 Å), 2 Na at 3.19 Å and 1 Sb at 3.49 Å"}, "shortest_distances_of_other_pairs_Å": {"Na–Zn": 3.58, "Zn–Sb": 3.67}, "lowest_mixture_of_other_formulas": [{"formula": "NaSbSe2", "space_group": "C2/c", "share_of_atoms": 0.667, "formation_energy_eV_per_atom": -0.751, "structure_is_by_analogy": true}, {"formula": "ZnSe", "space_group": "F-43m", "share_of_atoms": 0.333, "formation_energy_eV_per_atom": -0.828, "structure_is_from": "the Materials Project"}], "energy_above_that_mixture_meV_per_atom": 76}, "notes_on_the_results": {"notes": ["Through its 7 Se, Na shares faces with 2 Na, edges with 2 Na, 3 Zn and 4 Sb, and corners with 3 Zn and 6 Sb. Through its 4 Se, Zn shares edges with 3 Na, 2 Zn and 2 Sb, and corners with 3 Na, 2 Zn (Zn–Se–Zn 108°) and 1 Sb. Through its 6 Se, Sb shares edges with 4 Na, 2 Zn and 4 Sb, and corners with 6 Na and 1 Zn.", "No moments survive from a start with parallel spins.", "The band gap is indirect, from a point near k = (0.49, 0.11, 0.01) to a point near k = (0.21, 0, −0.26). The least direct gap lies at the zone-boundary point k = (0.5, 0, 0). Here k is in the reciprocal axes of the conventional cell."], "on_the_method": {"known_error": "On compounds with a large volume per atom in our tests, it missed measured formation enthalpies by 0.06 eV per atom and volumes by 1.7% on average. Its competing phases and elements may have used any of our builds. Put on one zero, their energies agreed within 0.13 meV per atom in nine of ten, but about one magnetic run in fifty ended in another state."}}, "run_times": {"relaxation_and_ground_state": ["The learned potential PET-MAD, first guess at the structure, which DFT may not use (12 atoms): 11 s on 4 vCPUs (Intel Xeon).", "r²SCAN+rVV10 single point, 2 runs (12 atoms): 11 s (24 k-points) and 28 s (36 k-points, spin-polarised) on 4 vCPUs (Intel Xeon).", "r²SCAN+rVV10 single point (12 atoms, 120 k-points): 10 s on 16 vCPUs (Intel Xeon).", "r²SCAN+rVV10 relaxation (12 atoms, 36 k-points, 8 steps): 29 s on 16 vCPUs (Intel Xeon).", "r²SCAN+rVV10 single point with band energies, 2 runs (12 atoms, 36 k-points): 12 s (bands at 66 k-points) and 15 s (bands at 86 k-points) on 16 vCPUs (Intel Xeon).", "r²SCAN+rVV10 single point with band energies (12 atoms, 36 k-points, bands at 15 k-points): 27 s on 4 vCPUs (Intel Xeon).", "r²SCAN+rVV10+SOC single point with band energies (12 atoms, 24 k-points, bands at 13 k-points): 33 s on 16 vCPUs (Intel Xeon).", "Together these used 32 vCPU-minutes."]}}